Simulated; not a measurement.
{"formula": "Ti2Cu2Ga3", "space_group": "Cmcm", "property": "Bader charges", "method": {"name": "r²SCAN, with Bader's analysis of the density", "program": "our DFT code", "known_error": "In our tests on over 100 crystals, our DFT code's and VASP's mean charges of an element differed by 0.01 e in the median, and by about 0.3 e at most, in perchlorates, where our DFT code's match a calculation with all the electrons."}, "notes": ["Sites are numbered by element in the order of the structure's list, and are given only where an element's atoms differ by 0.05 e or more.", "A Bader charge is not an oxidation state: in a salt it's usually smaller, and in an alloy it also counts how the atoms share the space.", "Our own script averages the atoms' charges, and gives any maximum of the density on a bond between two like atoms of a non-metal or metalloid to those atoms.", "Electrons between the atoms, as in an electride, count as an atom's unless the density has a maximum there."], "caution": "The crystal's structure or ground state is in some doubt; see the notes after the results.", "structure": {"cell": {"a": 4.084, "b": 18.141, "c": 5.453}, "sites": [["Ti", "4c", 0, 0.0175, 0.25], ["Ti", "4c", 0, 0.8566, 0.25], ["Cu", "8f", 0, 0.2869, 0.0086], ["Ga", "4c", 0, 0.17, 0.25], ["Ga", "8f", 0, 0.4255, 0.012]], "relaxed_in": "r²SCAN", "starting_structure": "a calculated one from the Alexandria database"}, "values": {"mean_charges_e": {"Ti": 1.17, "Cu": -0.39, "Ga": -0.52}, "charges_of_unlike_sites_e": {"Ti1": 1.04, "Ti2": 1.29, "Ga1": -0.16, "Ga2": -0.7}, "mean_basin_volumes_Å3": {"Ti": 11.3, "Cu": 13.8, "Ga": 16.9}}, "ground_state": {"method": "r²SCAN", "program": "our DFT code", "energy_above_hull_meV_per_atom": 55, "magnetic_order": "antiferromagnetic", "kind_of_order_is_decided_in_this_method": false}, "notes_on_the_results": {"notes": ["The remaining notes are on the crystal's structure and ground state.", "The magnetic order is undecided, since the lowest states are too close to rank with confidence. Only some starts reach its moments, and DFT often gives such a metal moments that the real one lacks, so this one's may not be real."]}, "run_times": {"this_property": ["Our DFT code, r²SCAN single point with Bader charges (28 atoms, 240 k-points, spin-polarised): 6.7 min on 16 vCPUs (Intel Xeon)."]}}